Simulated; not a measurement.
{"formula": "SrMgIn4", "space_group": "Immm", "property": "relaxed structure and formation energy", "method": {"name": "r²SCAN", "program": "dft", "known_error": "On alloys and other crystals with few anions or none in our tests, it missed measured formation enthalpies by 0.05 eV per atom and volumes by 1.5% on average. Its competing phases and elements may have used any of our builds. Put on one zero, their energies agreed within 0.13 meV per atom in nine of ten, but about one magnetic run in fifty ended in another state."}, "notes": ["A learned potential took the relaxation's first steps, and DFT finished it. No distortion of lower symmetry was looked for, except any that an order of spins or orbitals brings, so the crystal may be unstable against one.", "The hull is built from a list of measured and predicted phases of these elements, in the same method. Most of those were relaxed by a learned potential and then loosely by DFT, which in a few left the potential's cell as it was.", "The states at the Fermi level are averaged over about 0.1 eV.", "The formation energy is relative to fcc Sr (ferromagnetic in r²SCAN, unlike the real metal; the moments lower that metal by about 8 meV per Sr atom), hcp Mg and tetragonal In.", "Our list of phases has no other structure of this formula, so none was compared."], "structure": {"cell": {"a": 4.678, "b": 7.8, "c": 9.102}, "sites": [["Sr", "2a", 0, 0, 0], ["Mg", "2d", 0.5, 0, 0.5], ["In", "8l", 0, 0.1949, 0.3383]], "relaxed_in": "r²SCAN", "before_relaxation": {"source": "a calculated one from the Alexandria database", "space_group": "Immm", "cell": {"a": 4.749, "b": 7.747, "c": 9.221}, "sites": [["Sr", "2a", 0, 0, 0], ["Mg", "2d", 0.5, 0, 0.5], ["In", "8l", 0, 0.1979, 0.3384]]}}, "values": {"formation_energy_eV_per_atom": -0.343, "energy_above_hull_meV_per_atom": 35, "cohesive_energy_eV_per_atom": 2.53, "band_gap_eV": 0.0, "states_at_fermi_level_per_eV_per_atom": 0.36, "unenhanced_sommerfeld_coefficient_mJ_per_K2_per_mol_of_atoms": 0.85, "density_g_per_cm3": 5.71, "volume_Å3_per_atom": 27.68, "magnetic_order": "none", "dimensions_of_bonding": 3, "is_polar": false, "nearest_neighbours_Å": {"In–In": 2.94, "Mg–In": 3.15, "Sr–In": 3.43}, "neighbours": {"Sr": "12 In (4 at 3.43 and 8 at 3.65 Å) and 2 Mg at 3.90 Å", "Mg": "8 In at 3.15 Å and 2 Sr at 3.90 Å [4 more In at 3.89 Å]", "In": "4 In (1 at 2.94, 2 at 2.97 and 1 at 3.04 Å), 2 Mg at 3.15 Å and 3 Sr (1 at 3.43 and 2 at 3.65 Å)"}, "lowest_mixture_of_other_formulas": [{"formula": "SrMgIn3", "space_group": "I-4m2", "share_of_atoms": 0.476, "formation_energy_eV_per_atom": -0.444, "structure_is_from": "the Materials Project"}, {"formula": "SrIn4", "space_group": "I4/mmm", "share_of_atoms": 0.357, "formation_energy_eV_per_atom": -0.407, "structure_is_from": "the Materials Project"}, {"formula": "Mg3In4", "space_group": "Cmmm", "share_of_atoms": 0.167, "formation_energy_eV_per_atom": -0.123, "structure_is_by_analogy": true}], "energy_above_that_mixture_meV_per_atom": 35}, "notes_on_the_results": {"notes": ["No moments survive from a start with parallel spins."]}, "run_times": {"relaxation_and_ground_state": ["The learned potential PET-MAD, first guess at the structure, which DFT may not use (6 atoms): 15 s on 4 vCPUs (AMD EPYC).", "r²SCAN single point, 4 runs (6 atoms): from 7 s (256 k-points, light settings) to 16 s (576 k-points) on 4 vCPUs (AMD EPYC), summing to 46 s.", "r²SCAN relaxation (6 atoms, 256 k-points, 4 steps): 15 s on 4 vCPUs (AMD EPYC).", "r²SCAN relaxation (6 atoms, 576 k-points, 4 steps): 10 s on 16 vCPUs (AMD EPYC).", "r²SCAN single point with band energies (6 atoms, 288 k-points, bands at 228 k-points): 10 s on 16 vCPUs (AMD EPYC).", "Together these used 10 vCPU-minutes."]}}